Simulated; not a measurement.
{"formula": "Ag6Mo10O33", "space_group": "P-1", "property": "point defect", "of": {"defect": "interstitial O"}, "method": {"name": "r²SCAN supercell at one k-point, searched from several starting structures in PBEsol, corrected for its size, and set against HSE06's band edges", "program": "VASP 6.6.1, with our DFT code for the band edges and the permittivity, and pydefect 0.10.1 for the correction"}, "notes": ["Charges from 0 to −2 were calculated, in a supercell of 98 atoms whose images lie 9.5 Å apart. There, at one mean-value k-point, away from Γ, VASP relaxed nine defect structures with PBEsol, and then, with r²SCAN, the best at each charge that the defect held. A relaxation stops, often at its first step in the second functional, once it is predicted to gain under 4 meV more in the first or 8 meV in the second, and that gain is counted. One that runs out of steps may have up to 50 meV left. The size correction (after Kumagai and Oba) uses a static permittivity of 12 to 30 by axis.", "Each charge's spin was chosen at a k-point that splits degenerate levels, and in PBEsol unless another came close there, so a higher one may be the true one. Only its likeliest places were calculated, so a lower one may have been missed. Only the nearest neighbours are listed, so longer bonds may be left out.", "The remaining notes are on the crystal's structure and ground state.", "r²SCAN puts Cu's and Ag's filled d levels too high, so such a compound's gap is typically 0.8 to 1.5 eV too narrow, and can close."], "caution": "Some of these results are doubtful; see the notes after them.", "structure": {"cell": {"a": 7.527, "b": 8.18, "c": 11.269, "alpha": 83.68, "beta": 77.36, "gamma": 74.75}, "sites": [["Ag", "2i", 0.1606, 0.478, 0.2098], ["Ag", "2i", 0.347, 0.0146, 0.2474], ["Ag", "2i", 0.494, 0.4472, 0.7621], ["Mo", "2i", 0.0678, 0.7647, 0.5074], ["Mo", "2i", 0.1505, 0.2041, 0.97], ["Mo", "2i", 0.182, -0.0007, 0.6842], ["Mo", "2i", 0.2904, 0.797, 0.9836], ["Mo", "2i", 0.4348, 0.2281, 0.4922], ["O", "1a", 0, 0, 0], ["O", "2i", 0.0302, 0.0115, 0.3764], ["O", "2i", 0.0373, 0.6201, 0.6264], ["O", "2i", 0.0993, 0.1713, 0.7742], ["O", "2i", 0.1054, 0.6686, 0.0218], ["O", "2i", 0.1787, 0.2122, 0.1181], ["O", "2i", 0.1778, 0.6512, 0.3814], ["O", "2i", 0.1864, 0.1756, 0.5188], ["O", "2i", 0.215, 0.8273, 0.7879], ["O", "2i", 0.2574, 0.3539, 0.8887], ["O", "2i", 0.2937, 0.8242, 0.5303], ["O", "2i", 0.327, 0.8006, 0.1301], ["O", "2i", 0.3484, 0.0065, 0.9208], ["O", "2i", 0.3915, 0.3826, 0.5917], ["O", "2i", 0.4049, 0.3306, 0.3531], ["O", "2i", 0.4432, 0.0148, 0.6216], ["O", "2i", 0.4839, 0.6509, 0.9147]], "relaxed_in": "r²SCAN", "starting_structure": "a calculated one from the Materials Project"}, "values": {"stable_charges": null, "transition_levels": null, "formation_energy_with_fermi_level_at_valence_band_top_eV": null, "formation_energy_with_fermi_level_in_mid_gap_eV": null}, "ground_state": {"method": "r²SCAN", "program": "our DFT code", "energy_above_hull_meV_per_atom": 15, "magnetic_order": "none"}, "notes_on_the_results": {"notes": ["The band edges are HSE06's, by our DFT code, 3.1 eV apart. Aligned by the mean electrostatic potential, HSE06's valence-band top lies 0.76 eV below r²SCAN's, and its conduction-band bottom 0.36 eV above r²SCAN's, whose gap is 2.00 eV with the supercell's settings. Unless it is said below, a deep level stays put while those edges move, so its depth changes by that edge's shift.", "The defect's levels aren't settled, since at a charge of −2 the whole cell rearranged. Started from the same rearrangement, the perfect supercell gains nothing that matters in PBEsol, so the rearrangement is the defect's own, and reaches too far for this cell.", "The study goes on without counting those runs of the defect, so none of the numbers below is settled. As the Fermi level rises through the gap, the defect's charge goes from 0 to −2. (0/−2) lies 2.29 eV above the valence-band top and 0.83 eV below the conduction-band bottom. It takes more than one electron at once (negative U), and there the charge −1 lies 0.47 eV higher.", "At a charge of −2, it has 3 Mo at 2.04 to 2.23 Å and 4 O at 2.22 to 2.30 Å, and one O atom has moved 1.0 Å away from it. At a charge of 0, it has 1 O at 1.44 Å.", "Formation energy, not settled: 2.33 eV with the Fermi level in mid-gap (2.33 eV at the valence-band top and 0.68 eV at the conduction-band bottom), with a chemical potential, counted from the element at 0 K, of −1.07 eV for O, in equilibrium with elemental Ag, solid MoO₃ from the Materials Project and solid Ag₄Mo₅O₁₇ (structure by analogy). By these energies the crystal can't form from O₂ at 1000 K and 1 bar (−1.10 eV for O), so, of the growths that its competing phases allow, the one that needs the least of that gas is taken, whether or not it is the best. These energies put the crystal 15 meV per atom above its competing phases of other formulas, which is within the functional's error, so it is taken as level with them, which narrows the chemical potentials' range or fixes them.", "At a charge of −2 the defect can capture a hole from the valence-band top, which frees 1.82 eV. Its luminescence isn't settled, since with the atoms held the charge of −1 didn't stay on the defect, so these numbers are only for information. The atoms then move, by 14.8 amu^½ Å in mass-weighted distance, and give 1.14 eV to phonons, so the emission peaks at 0.67 eV. Of that relaxation, 0.19 eV is the correction for the cell's size, mostly for the ions' polarisation beyond it. The motion and its forces are only those within the cell. By the forces that set off that motion, the phonons' mean energy is 12 meV, and so the Huang–Rhys factor is 93. That makes the band 0.28 eV wide at half its height in the cold, and 0.58 eV at 300 K. The two states' parabolas cross 0.10 eV up, which is the classical barrier to capture without light. Any error in HSE06's gap passes into these energies. This capture is at the level (−1/−2), 1.82 eV above the valence-band top and 1.30 eV below the conduction-band bottom. That isn't among the levels above, since the state at a charge of −1 misses being stable by 0.47 eV where it comes nearest. In that state, with one unpaired electron and 60% of the atoms' spin on one O, it has 2 Mo at 2.00 to 2.32 Å, 2 O at 2.02 to 2.44 Å and 1 Ag at 2.27 Å, and 2 O atoms have moved 0.6 to 0.8 Å away from it.", "At a charge of −2 at least one starting structure didn't settle, or rearranged the whole cell, and is left out. No run was made at a positive charge, since the search stops where PBEsol shows no level of the defect's own for more holes, so such a state isn't ruled out.", "These further numbers aren't settled. Another state at a charge of −2 isn't counted, since the whole cell rearranged. If it is counted, then by r²SCAN's own states, at 0, −1 and −2, (0/−2) lies 1.26 eV below the conduction-band bottom."], "on_the_method": {"known_error": "This sort of defect wasn't checked systematically, but donors' levels deeper than 0.1 eV were 0.4 eV from measured ones on average, and anion vacancies' 0.6 eV; formation energies were 0.5 eV off for Schottky and Frenkel pairs, nearly all in halides, and a like calculation of neutral oxygen vacancies was 0.8 eV off."}}, "run_times": {"this_property": ["Our DFT code, r²SCAN single point (49 atoms, 18 k-points): 11 s on 16 vCPUs (AMD EPYC).", "Our DFT code, HSE06 single point with band energies (49 atoms, 18 k-points, bands at 4 k-points): 8.1 min on 32 vCPUs (AMD EPYC).", "Our DFT code, r²SCAN single point with band energies (49 atoms, 32 k-points, bands at 4 k-points): 18 s on 16 vCPUs (AMD EPYC).", "Our DFT code, r²SCAN DFPT Γ-point phonons, permittivity and Born charges with their ground state (49 atoms, 32 k-points, further k-points of its own for the field's response): 8.8 min on 16 vCPUs (AMD EPYC).", "Our DFT code, r²SCAN DFPT Γ-point phonons with their ground state (49 atoms, 96 k-points): 34 min on 16 vCPUs (AMD EPYC).", "pydefect, finite-size charge corrections, 11 runs: 2 to 4 s each on 4 vCPUs (Intel Xeon), summing to 32 s.", "Its runs, timed or not, include those on the perfect crystal, and any on an element, but not those behind its hull of competing phases."]}}